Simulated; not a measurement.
{"material": "amorphous SiO₂/largely crystalline HfO₂ with an oxide layer of 75% Sc and 25% Ga", "family": "dipole layers between amorphous silica and largely crystalline hafnia", "design": {"dopant": "Ga", "codopant": "Sc", "share": 75}, "added_cations_1e14_per_cm2": {"Ga": 1.81, "Sc": 5.44}, "method": "Learned potentials made this structure. NEP89 quenched the two films, and PET-MAD relaxed them, and then, with every mass set to 25 u, melted the middle of the stack at 5000 K, held it at 3200 K for 4.5 ps, cooled it to 1400 K in 9 ps and then to 100 K, and relaxed it. r²SCAN at 500 eV (PAW, Γ point, dipole correction) then relaxed it for up to 12 steps, towards 0.12 eV/Å. Atoms tagged 0 stayed where the potentials put them, and those tagged 2 moved as one body. The undoped stacks' and crystalline oxides' values were calculated beforehand in the DFT code, with the same PAW files. A threshold shift is the vacuum step of a blank, which is the same stack with a layer of HfO₂, less this stack's.", "check_against_measurements": "This method missed its check: for six elements, differences between mean shifts were 0.32 V off, where 0.25 was allowed and predicting no change gives 0.44. That supports a large change's direction, and not its size. The other quantities are unchecked. No measured shift was compared for Ga. Measured with Sc alone, in other stacks: −0.05 V for a whole film of its oxide, with fixed charge taken out (Adachi et al., ECS Transactions 11(4), 157, 2007).", "limits": "There is no silicon channel, gate metal or fixed charge, and the layer was put at the interface by hand. The potentials have no explicit long-range electrostatics. PET-MAD's energies favour large dipoles more than r²SCAN's do, so it probably exaggerates differences between layers. The slab's free faces can set its gap. The melt's height is fixed by an assumed volume for each oxide, which the added thickness mostly repeats.", "note": "This is one small glass. Its step scatters from glass to glass by 0.6 to 1.2 V, depending on the layer, so only the mean of many is a prediction. A state's shares are as the DFT code divides it among the atoms, and another division would give other shares.", "zero_of_the_shifts": "The blank only adds HfO₂ to HfO₂, which should shift nothing, yet its vacuum step lies 0.26 ± 0.05 V from that of the stack with no layer, for an unknown cause. So the zero of these shifts is unsure by about that much, and those from the blank were mostly more negative than the measured ones. This layer's mean shift is negative from the blank and positive from the stack with no layer, so the calculation doesn't show which way it moves a threshold.", "threshold_shift_of_all_cells_V": {"mean": -0.206, "standard_error": 0.065, "cells": 125, "mean_from_the_stack_with_no_layer": 0.062}, "r2SCAN": {"vacuum_step_hafnia_less_silica_eV": -1.789, "slab_gap_eV": 3.711, "highest_filled_state_shares": {"O": 0.93, "Si": 0.01, "Hf": 0.0, "Sc": 0.05, "Ga": 0.0}, "lowest_empty_state_shares": {"O": 0.39, "Si": 0.0, "Hf": 0.59, "Sc": 0.03, "Ga": 0.0}, "threshold_shift_V": 0.393, "largest_force_left_eV_per_angstrom": 0.198, "dopants": {"Ga": {"effective_coordination_number": 4.36, "oxygen_bond_angstrom": 1.887, "share_of_its_oxygens_on_Si": 0.5, "share_of_its_oxygens_on_Hf": 0.62}, "Sc": {"effective_coordination_number": 5.07, "oxygen_bond_angstrom": 2.099, "share_of_its_oxygens_on_Si": 0.46, "share_of_its_oxygens_on_Hf": 0.58}}, "Si_O_Si_bridges": 40, "oxygens_on_one_Si": 16, "O_O_bonds": 0}, "structure_from_the_learned_potentials": {"cell_angstrom": [10.5, 10.5, 29.0], "elements": "O O Si O Si O O O O O Si Si O O O O O O O Si O O Si O O O O O Si O O O O Si O Si O Si O O Si O O O Si O O O Si O Si Si Si Si Si O O O O O O O O O Si Si Si Si O Si O Si O O O Hf O O O O O O O Hf Hf O O O O O Hf Hf O O O O O O Hf Hf O O Hf O Hf O O Hf Hf O Hf Hf O O Hf O Hf O O Hf O O O O O O Hf O Hf O O Hf O O O Hf O Hf Hf O O Hf Hf O O Sc O O O Ga O Sc O Sc Sc O O O O Sc Ga O O Sc", "tags": "11101100100001111100010011001010101110101001101101000000001100000111111121221212111222211121221111211111122112211222122221212222112211121122211211111111111111111111", "positions_angstrom": [[8.9, 2.347, 10.844], [10.148, 4.29, 9.573], [1.296, 0.697, 9.476], [2.556, 7.418, 8.867], [0.694, 8.422, 17.016], [8.926, 10.218, 14.355], [2.048, 0.667, 8.04], [3.734, 3.728, 6.106], [1.327, 9.638, 9.962], [0.396, 8.59, 7.822], [4.088, 7.032, 8.516], [5.14, 9.681, 6.987], [4.251, 5.845, 7.429], [5.486, 8.932, 17.526], [6.523, 0.576, 15.208], [5.793, 3.487, 14.125], [0.62, 7.195, 10.324], [3.325, 0.288, 13.399], [7.866, 5.01, 7.717], [4.957, 4.532, 6.79], [5.914, 10.472, 8.189], [8.162, 0.029, 9.558], [1.022, 4.642, 8.68], [4.654, 8.32, 7.726], [6.613, 9.899, 12.892], [6.412, 8.923, 10.367], [7.579, 8.41, 8.018], [7.849, 2.363, 8.456], [6.932, 4.237, 15.06], [9.134, 9.117, 5.945], [8.447, 3.759, 14.691], [1.551, 3.405, 7.768], [7.436, 4.33, 10.048], [1.189, 8.236, 9.17], [9.962, 6.172, 14.454], [8.923, 3.996, 10.666], [5.451, 7.552, 12.261], [7.139, 3.821, 8.536], [4.08, 2.549, 12.729], [9.204, 5.132, 5.574], [1.643, 6.116, 11.048], [6.347, 9.361, 5.912], [3.873, 10.435, 6.314], [2.076, 5.064, 9.833], [6.693, 8.551, 11.912], [7.524, 7.031, 5.831], [5.006, 4.986, 11.922], [10.334, 1.229, 9.019], [2.306, 0.413, 6.456], [7.137, 8.444, 15.079], [7.704, 5.474, 6.168], [7.001, 9.549, 9.012], [0.225, 5.644, 5.962], [2.143, 3.384, 6.226], [7.676, 8.526, 6.392], [5.615, 3.677, 8.007], [6.231, 4.824, 5.762], [2.024, 1.841, 5.723], [4.911, 6.596, 9.824], [1.919, 1.54, 10.71], [0.423, 7.21, 5.506], [0.58, 5.734, 7.555], [1.295, 9.807, 5.79], [1.266, 4.502, 5.397], [0.193, 8.676, 6.23], [4.598, 6.483, 11.409], [4.517, 4.069, 13.158], [8.811, 1.494, 9.463], [9.014, 4.685, 12.093], [10.157, 0.048, 15.354], [8.055, 7.823, 12.308], [7.309, 9.919, 14.378], [9.087, 6.861, 21.768], [5.778, 6.415, 17.859], [7.337, 9.613, 23.542], [5.59, 8.324, 23.162], [8.478, 1.425, 17.755], [2.092, 4.341, 21.578], [6.683, 5.846, 14.952], [3.841, 1.931, 23.601], [10.14, 1.602, 15.797], [5.476, 1.058, 18.024], [3.856, 10.39, 15.91], [9.094, 3.082, 23.166], [0.339, 0.497, 22.068], [5.595, 4.332, 21.582], [0.343, 1.931, 23.595], [7.37, 6.275, 19.899], [3.981, 9.057, 19.501], [10.208, 7.295, 17.736], [9.088, 8.325, 23.161], [1.617, 2.339, 15.614], [3.835, 9.615, 23.536], [7.339, 7.173, 23.589], [1.3, 2.636, 13.649], [7.457, 3.306, 19.628], [5.129, 3.929, 18.74], [7.249, 0.778, 19.949], [7.339, 5.742, 22.062], [0.466, 5.117, 18.143], [10.48, 5.824, 19.949], [2.186, 1.349, 17.663], [5.749, 7.849, 19.325], [0.311, 0.955, 19.993], [3.767, 5.378, 18.178], [3.836, 7.175, 23.588], [3.839, 4.37, 23.534], [1.834, 2.214, 19.398], [9.274, 7.545, 19.629], [0.335, 9.616, 23.533], [3.838, 5.744, 22.062], [7.066, 4.845, 18.399], [3.725, 1.336, 19.885], [7.343, 1.929, 23.603], [3.84, 0.497, 22.074], [0.341, 4.372, 23.53], [4.699, 1.341, 14.521], [5.593, 9.583, 21.584], [2.09, 6.863, 21.764], [5.594, 3.079, 23.169], [2.092, 1.611, 21.78], [1.471, 7.981, 15.661], [5.589, 6.857, 21.772], [8.932, 4.907, 17.671], [2.087, 9.587, 21.578], [9.092, 4.336, 21.579], [2.092, 3.083, 23.164], [5.592, 1.608, 21.787], [3.746, 10.42, 17.914], [7.624, 8.717, 19.038], [9.09, 1.612, 21.782], [7.341, 0.494, 22.075], [0.38, 8.452, 20.102], [2.319, 4.014, 18.561], [1.125, 5.396, 12.362], [2.088, 8.327, 23.158], [1.899, 9.102, 17.963], [5.645, 2.211, 19.655], [0.338, 5.746, 22.056], [7.344, 4.369, 23.537], [9.083, 9.586, 21.582], [9.045, 1.965, 19.576], [2.266, 7.979, 19.73], [0.34, 7.176, 23.584], [10.062, 9.565, 16.647], [5.402, 7.426, 15.885], [2.032, 6.509, 18.32], [3.858, 7.977, 14.562], [3.812, 6.056, 16.316], [2.737, 9.469, 14.722], [3.423, 4.869, 13.968], [9.043, 3.131, 16.526], [3.026, 6.834, 11.602], [7.136, 10.401, 17.902], [2.594, 6.434, 14.752], [6.867, 3.732, 16.61], [0.659, 3.992, 16.225], [4.006, 6.494, 19.9], [10.477, 3.184, 18.847], [10.321, 4.489, 13.521], [2.394, 1.706, 12.438], [1.182, 0.041, 14.793], [3.599, 2.508, 15.563], [8.271, 6.884, 14.003]]}, "structure_after_r2SCAN": {"cell_angstrom": [10.5, 10.5, 29.0], "elements": "O O Si O Si O O O O O Si Si O O O O O O O Si O O Si O O O O O Si O O O O Si O Si O Si O O Si O O O Si O O O Si O Si Si Si Si Si O O O O O O O O O Si Si Si Si O Si O Si O O O Hf O O O O O O O Hf Hf O O O O O Hf Hf O O O O O O Hf Hf O O Hf O Hf O O Hf Hf O Hf Hf O O Hf O Hf O O Hf O O O O O O Hf O Hf O O Hf O O O Hf O Hf Hf O O Hf Hf O O Sc O O O Ga O Sc O Sc Sc O O O O Sc Ga O O Sc", "tags": "11101100100001111100010011001010101110101001101101000000001100000111111121221212111222211121221111211111122112211222122221212222112211121122211211111111111111111111", "positions_angstrom": [[8.935, 2.386, 10.833], [10.139, 4.319, 9.559], [1.196, 0.675, 9.394], [2.556, 7.418, 8.867], [0.569, 8.088, 16.451], [8.793, 10.066, 13.984], [2.048, 0.667, 8.04], [3.734, 3.728, 6.106], [1.284, 9.642, 9.955], [0.396, 8.59, 7.822], [4.088, 7.032, 8.516], [5.14, 9.681, 6.987], [4.251, 5.845, 7.429], [5.235, 8.59, 17.076], [6.448, 0.15, 15.114], [5.809, 3.051, 13.728], [0.681, 7.205, 10.377], [3.237, -0.025, 13.003], [7.866, 5.01, 7.717], [4.957, 4.532, 6.79], [5.914, 10.472, 8.189], [8.075, 0.043, 9.688], [1.022, 4.642, 8.68], [4.654, 8.32, 7.726], [6.356, 9.724, 12.761], [6.247, 8.856, 10.251], [7.579, 8.41, 8.018], [7.849, 2.363, 8.456], [6.874, 3.894, 14.658], [9.134, 9.117, 5.945], [8.4, 3.429, 14.331], [1.551, 3.405, 7.768], [7.426, 4.339, 10.043], [1.189, 8.236, 9.17], [9.655, 5.979, 14.363], [8.919, 4.032, 10.638], [5.712, 7.16, 12.162], [7.139, 3.821, 8.536], [4.079, 2.192, 12.348], [9.204, 5.132, 5.574], [1.667, 6.092, 11.085], [6.347, 9.361, 5.912], [3.873, 10.435, 6.314], [2.048, 5.029, 9.88], [6.664, 8.442, 11.738], [7.524, 7.031, 5.831], [5.072, 4.664, 11.618], [10.225, 1.137, 8.902], [2.306, 0.413, 6.456], [7.092, 8.089, 14.74], [7.704, 5.474, 6.168], [7.001, 9.549, 9.012], [0.225, 5.644, 5.962], [2.143, 3.384, 6.226], [7.676, 8.526, 6.392], [5.615, 3.677, 8.007], [6.231, 4.824, 5.762], [2.024, 1.841, 5.723], [4.936, 6.523, 9.763], [1.763, 1.623, 10.538], [0.423, 7.21, 5.506], [0.58, 5.734, 7.555], [1.295, 9.807, 5.79], [1.266, 4.502, 5.397], [0.193, 8.676, 6.23], [4.706, 6.216, 11.318], [4.547, 3.68, 12.802], [8.769, 1.486, 9.482], [8.98, 4.818, 12.035], [10.07, -0.173, 14.94], [8.138, 7.949, 12.046], [7.243, 9.592, 14.148], [8.863, 6.571, 21.256], [5.579, 6.086, 17.395], [7.114, 9.324, 23.029], [5.366, 8.035, 22.65], [8.257, 1.057, 17.262], [1.868, 4.051, 21.066], [6.559, 5.472, 14.496], [3.617, 1.641, 23.088], [10.082, 1.355, 15.466], [5.256, 0.723, 17.547], [3.712, 10.068, 15.49], [8.87, 2.792, 22.654], [0.115, 0.207, 21.555], [5.371, 4.043, 21.069], [0.119, 1.641, 23.083], [7.158, 5.973, 19.426], [3.754, 8.7, 19.07], [10.072, 6.982, 17.189], [8.864, 8.036, 22.648], [1.544, 2.088, 15.258], [3.611, 9.325, 23.024], [7.115, 6.883, 23.076], [1.244, 2.468, 13.34], [7.262, 2.98, 19.13], [4.922, 3.595, 18.228], [7.034, 0.471, 19.466], [7.115, 5.452, 21.549], [0.268, 4.848, 17.589], [10.324, 5.52, 19.435], [2.001, 1.014, 17.19], [5.544, 7.529, 18.851], [0.103, 0.679, 19.496], [3.578, 5.055, 17.636], [3.612, 6.885, 23.075], [3.615, 4.08, 23.021], [1.619, 1.912, 18.883], [9.074, 7.221, 19.058], [0.111, 9.326, 23.02], [3.614, 5.454, 21.549], [6.863, 4.539, 17.939], [3.5, 1.016, 19.391], [7.119, 1.639, 23.09], [3.616, 0.207, 21.562], [0.117, 4.082, 23.017], [4.645, 0.938, 14.162], [5.369, 9.294, 21.071], [1.866, 6.573, 21.252], [5.37, 2.789, 22.656], [1.868, 1.321, 21.267], [1.384, 7.712, 15.088], [5.365, 6.567, 21.259], [8.723, 4.674, 17.228], [1.863, 9.297, 21.066], [8.868, 4.046, 21.066], [1.868, 2.793, 22.652], [5.368, 1.318, 21.274], [3.54, 10.062, 17.478], [7.418, 8.387, 18.496], [8.866, 1.322, 21.27], [7.117, 0.204, 21.562], [0.15, 8.154, 19.559], [2.09, 3.687, 18.014], [1.126, 5.542, 12.498], [1.864, 8.037, 22.645], [1.75, 8.749, 17.442], [5.439, 1.884, 19.14], [0.114, 5.456, 21.544], [7.12, 4.08, 23.024], [8.859, 9.296, 21.069], [8.811, 1.601, 19.072], [2.038, 7.615, 19.211], [0.116, 6.886, 23.071], [9.967, 9.266, 16.161], [5.274, 7.081, 15.434], [1.857, 6.189, 17.767], [3.842, 7.749, 14.121], [3.653, 5.784, 15.812], [2.592, 9.166, 14.289], [3.471, 4.504, 13.594], [8.89, 2.78, 16.21], [3.15, 6.629, 11.647], [6.876, 10.057, 17.274], [2.593, 6.18, 14.06], [6.75, 3.368, 16.194], [0.519, 3.811, 15.664], [3.775, 6.13, 19.401], [10.21, 2.823, 18.177], [10.25, 4.354, 13.567], [2.34, 1.476, 12.21], [1.085, -0.163, 14.362], [3.54, 2.152, 15.137], [8.115, 6.499, 13.421]]}, "run_times": ["melt and quench of 2 cells with the learned potential PET-MAD, 64 runs (164 atoms): 4,152 to 5,146 s each on 4 vCPUs (AMD EPYC).", "r²SCAN relaxation, 127 runs (164 atoms): 97 to 1,127 s each on 16 vCPUs (AMD EPYC, Intel Xeon).", "HSE06 single point, 4 runs (164 atoms): 407 to 981 s each on 16 vCPUs (AMD EPYC, Intel Xeon)."]}